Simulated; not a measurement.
{"molecule": "MoF3Cl2", "what": "How dichlorotrifluoromolybdenum ionises, takes up an electron and breaks into ions, in the gas", "formula": "Cl2F3Mo", "about": "Each species is calculated as one molecule in vacuum, in its lowest form found. Molecules are chosen to fill series, and some have never been made.", "series": ["The ions of MF3Cl2, in the gas", "The ions of MoFₙCl2, in the gas", "The ions of MoF₅₋ₙClₙ, in the gas", "The ions of MoF3Clₙ, in the gas", "Ions by the loss of F from MF3Cl2, in the gas", "Ions by the loss of F from MoFₙCl2, in the gas", "Ions by the loss of F from MoF₅₋ₙClₙ, in the gas", "Ions by the loss of F from MoF3Clₙ, in the gas", "Ions by the loss of Cl from MF3Cl2, in the gas", "Ions by the loss of Cl from MoFₙCl2, in the gas", "Ions by the loss of Cl from MoF₅₋ₙClₙ, in the gas", "Ions by the loss of Cl from MoF3Clₙ, in the gas"], "method": {"program": "PySCF 2.15.1, with density fitting. Our own code converges most of its orbitals, by direct minimisation, moves the atoms, and does some of its sums in a faster order.", "structures": "Relaxed in ωB97X-D3(BJ) and def2-TZVP (def2-SVP on C and H past 12 atoms), with core potentials beyond Kr, and with diffuse s and p functions for an anion. Differences of its forces gave the harmonic vibrations. Hirshfeld's charges and spins rest on spherical, spin-restricted Hartree–Fock atoms in their ground configurations, with fractional fillings.", "search": "A neutral's shapes, conformers and spins were searched with the learned potential OrbMol-v2, and then with DFT. Each ion was relaxed in its likely spins, first in def2-SVP, from the neutral's structure, from forms that the potential proposed and, with up to 8 atoms, from stretched and bent ones. It's the lowest form that any start reached, even if its bonds changed. Other isomers weren't searched for, and may lie lower.", "energies": "Differences of single points on those structures, with all electrons and scalar relativity (X2C), in x2c-TZVPPall with diffuse s, p and d functions (on H, x2c-TZVPall with a diffuse s). Each electronic state is the lowest found in ωB97X-D3(BJ), and the other methods start from it. Open shells are unrestricted, and so is a singlet where that was found to lower it. The main method is ωB97M-V, whose VV10 term is added after convergence, and B2GP-PLYP is a double hybrid. Each species has the spin that is lowest in ωB97M-V, unless all three other functionals put another lower. PBE0, and r²SCAN more so, tend to spread a hole or an extra electron too widely, which makes such ions too stable. An anion counts only if it holds its electron, in ωB97M-V and at its own structure, since the energy of one that doesn't depends on the basis.", "CCSD(T)": "On BHandHLYP's determinant of the same state, in x2c-QZVPPall with diffuse s to f functions (on H, x2c-TZVPPall with diffuse s and p). The empty orbitals are cut to the natural ones with fillings over about 10⁻⁴, and MP2 adds the rest. The valence is correlated, with the outer core of groups 1 to 12 and the filled d shell of groups 13 and 14. It isn't extrapolated to a complete basis.", "shared_terms": "Every method's value includes the same spin–orbit shift, from two-component X2C with Boettger's screening, in a split-valence basis, with 30% exact and 70% non-collinear Slater exchange, whose spin part is scaled where a transition metal's spin would otherwise change. In tests that scaling itself lowered a state by up to 0.14 eV (2% of an ionisation energy), and which states had it isn't recorded. The shift can also miss much of a degenerate level's lowering, which matters most in small radicals of heavy metals. Adiabatic values and thresholds are for 0 K, with the same unscaled zero-point energies. Vertical ones have none. An affinity is positive where the anion lies below the neutral.", "neutrals_whose_search_was_refined_in_PBE0-D3(BJ)_in_dft": ["MoF3Cl2", "MoF2Cl2", "MoF3Cl"]}, "checks_against_measurements": ["On 24 measured vertical ionisation energies of transition metals' compounds (d⁰ and d¹⁰ halides and oxides, metallocenes and two carbonyls), ωB97M-V is off by a mean of 0.22 eV (2.3%), which passes the limit of 5% that was set beforehand, as do its trends. It had no case like this one, so this counts as unchecked.", "On 23 measured adiabatic ionisation energies of transition metals' compounds (small oxides, carbonyls, Cp compounds and three monofluorides), ωB97M-V is off by a mean of 0.22 eV (2.9%), which passes the limit of 5% that was set beforehand, as do its trends. It had no case like this one, so this counts as unchecked.", "On 36 measured adiabatic electron affinities of transition metals' compounds (mostly oxides and carbonyls, with only two halides), ωB97M-V is off by a mean of 0.20 eV (9.8%), which passes the limit of 12% that was set beforehand, as do its trends. It had no case like this one, so this counts as unchecked.", "On 14 measured vertical detachment energies (two thirds of them of metal halides' closed-shell anions), ωB97M-V is off by a mean of 0.13 eV (2.7%), but that is too few to judge. It gave no value for 1 more. Its mean signed error is -2.0%, and its largest is 0.22 eV. Its differences between related molecules are 17% off, and 5 of the 5 that are clearly not zero have the right sign. The other methods' mean errors are PBE0-D3(BJ) 11.1% on 14, r²SCAN-D4 15.0% on 14, B2GP-PLYP-D3(BJ) 5.4% on 14, CCSD(T) 1.2% on 14.", "On 16 measured thresholds of dissociative ionisation (of halomethanes, three hydrides and three carbonyls), ωB97M-V is off by a mean of 0.25 eV (2.1%), which passes the limit of 3% that was set beforehand, as do its trends. It had no case like this one, so this counts as unchecked.", "Vertical affinities and the other thresholds have no check of their own."], "check_of_the_search": "120 of these molecules, of up to 25 atoms, were drawn at random and calculated again from other starts, with twice the search. Of 63 main-group ones, 59 kept their ionisation energies and adiabatic affinity within 0.05 eV (about 0.5% of an ionisation energy), and in 1 a value changed by over 0.2 eV or only one search found the ion. Of 57 with a transition metal, 54 kept their ionisation energies and adiabatic affinity within 0.05 eV (about 0.5% of an ionisation energy), and in none a value changed by over 0.2 eV or only one search found the ion.", "check_in_a_second_code": "Psi4 1.11 repeated ωB97M-V's single points for 56 small molecules drawn at random, from its own first guess and with no search for the electronic state. Of 99 adiabatic ionisation energies and affinities, 88 agree within 0.02 eV (about 0.2% of an ionisation energy, or 1% of an affinity), and 9 differ by over 0.1 eV. In 8 of those Psi4's total energies are the higher, as they would be if it stopped in a higher state. The median difference is 0.3 meV. ", "doubts": ["Some of these results are doubtful; see the notes after them."], "ionisation": {"vertical_ionisation_energy": {"eV": {"ωB97M-V": 10.17, "PBE0-D3(BJ)": 9.91, "r²SCAN-D4": 9.44, "B2GP-PLYP-D3(BJ)": 9.57, "CCSD(T)": 9.81}, "agreement": "They agree on its sign, and span 0.73 eV (7% of ωB97M-V's).", "of_which_eV": {"spin–orbit": 0.0}}, "adiabatic_ionisation_energy": {"eV": {"ωB97M-V": 9.75, "PBE0-D3(BJ)": 9.55, "r²SCAN-D4": 9.21, "B2GP-PLYP-D3(BJ)": 9.36, "CCSD(T)": 9.55}, "agreement": "They agree on its sign, and span 0.54 eV (6% of ωB97M-V's).", "of_which_eV": {"zero-point": 0.03, "spin–orbit": 0.0}}, "the_ion's_relaxation_from_the_neutral's_structure_in_ωB97M-V_eV": -0.45, "the_orbital_that_is_emptied_in_ωB97M-V": {"percent_on": {"Mo 4d": 57, "Cl 3p": 27, "F 2p": 11, "beyond the free atoms' filled and partly filled shells": 4}, "rms_radius_Å": 1.6, "without_that_electron_it_is_a": "singlet"}}, "attachment": {"vertical_electron_affinity": {"eV": {"ωB97M-V": 3.25, "PBE0-D3(BJ)": 3.08, "r²SCAN-D4": 2.74, "B2GP-PLYP-D3(BJ)": 3.04, "CCSD(T)": 3.18}, "agreement": "They agree on its sign, and span 0.51 eV (16% of ωB97M-V's).", "of_which_eV": {"spin–orbit": 0.0}}, "adiabatic_electron_affinity": {"eV": {"ωB97M-V": 3.79, "PBE0-D3(BJ)": 3.57, "r²SCAN-D4": 3.3, "B2GP-PLYP-D3(BJ)": 3.57, "CCSD(T)": 3.71}, "agreement": "They agree on its sign, and span 0.49 eV (13% of ωB97M-V's).", "of_which_eV": {"zero-point": 0.03, "spin–orbit": 0.0}}, "anion's_vertical_detachment_energy": {"eV": {"ωB97M-V": 4.22, "PBE0-D3(BJ)": 4.0, "r²SCAN-D4": 3.6, "B2GP-PLYP-D3(BJ)": 3.93, "CCSD(T)": 4.09}, "agreement": "They agree on its sign, and span 0.62 eV (15% of ωB97M-V's).", "of_which_eV": {"spin–orbit": -0.01}}, "the_ion's_relaxation_from_the_neutral's_structure_in_ωB97M-V_eV": -0.51, "the_extra_electron's_orbital_in_the_relaxed_anion_in_ωB97M-V": {"percent_on": {"Mo 4d": 66, "F 2p": 18, "Cl 3p": 10, "beyond the free atoms' filled and partly filled shells": 5}, "rms_radius_Å": 1.4, "without_that_electron_it_is_a": "doublet"}}, "breaking": {"a_threshold_is": "The least energy that an electron has to bring, for two parts at rest in their lowest forms. An ion can appear later than that, since no barrier or rate of breaking is calculated, and attachment happens only at the molecule's resonances, which aren't calculated either. A negative threshold means that the step gives out energy. To break a bond into neutrals or an ion pair, an electron usually has to excite the molecule first, which can take several eV more than the energy given. Only the breaks that are listed were calculated, and another, such as one within a ligand or the loss of H2 or HX, may need less.", "breaks": [{"parts": [{"species": "MoF2Cl2", "name": "dichlorodifluoromolybdenum", "spins": {"MoF2Cl2": "triplet", "MoF2Cl2⁺": "doublet", "MoF2Cl2⁻": "quartet"}, "in_ωB97M-V_eV": {"adiabatic ionisation energy": 9.19, "adiabatic electron affinity": 2.69}}, {"species": "F", "name": "fluorine atom", "spins": {"F": "doublet", "F⁺": "triplet", "F⁻": "singlet"}, "in_ωB97M-V_eV": {"adiabatic ionisation energy": 17.43, "adiabatic electron affinity": 3.34}}], "thresholds": [{"bond dissociation energy at 0 K": "MoF3Cl2 → MoF2Cl2 + F", "eV": {"ωB97M-V": 3.59, "PBE0-D3(BJ)": 3.59, "r²SCAN-D4": 3.99, "B2GP-PLYP-D3(BJ)": 3.72, "CCSD(T)": 3.7}, "agreement": "They agree on its sign, and span 0.40 eV (11% of ωB97M-V's).", "of_which_eV": {"zero-point": -0.09, "spin–orbit": 0.0}}, {"dissociative ionisation": "e⁻ + MoF3Cl2 → MoF2Cl2⁺ + F + 2 e⁻", "eV": {"ωB97M-V": 12.78, "PBE0-D3(BJ)": 12.65, "r²SCAN-D4": 12.81, "B2GP-PLYP-D3(BJ)": 12.66, "CCSD(T)": 12.76}, "agreement": "They agree on its sign, and span 0.16 eV (1% of ωB97M-V's).", "of_which_eV": {"zero-point": -0.05, "spin–orbit": 0.0}, "dissociation_energy_of_MoF3Cl2⁺_into_these_in_ωB97M-V_eV": 3.03}, {"dissociative ionisation": "e⁻ + MoF3Cl2 → MoF2Cl2 + F⁺ + 2 e⁻", "eV": {"ωB97M-V": 21.02, "PBE0-D3(BJ)": 21.02, "r²SCAN-D4": 21.51, "B2GP-PLYP-D3(BJ)": 21.09, "CCSD(T)": 21.02}, "agreement": "They agree on its sign, and span 0.49 eV (2% of ωB97M-V's).", "of_which_eV": {"zero-point": -0.09, "spin–orbit": 0.0}, "dissociation_energy_of_MoF3Cl2⁺_into_these_in_ωB97M-V_eV": 11.27}, {"dissociative attachment": "e⁻ + MoF3Cl2 → MoF2Cl2⁻ + F", "eV": {"ωB97M-V": 0.9, "PBE0-D3(BJ)": 1.1, "r²SCAN-D4": 1.65, "B2GP-PLYP-D3(BJ)": 1.19, "CCSD(T)": 1.04}, "agreement": "They agree on its sign, and span 0.75 eV (83% of ωB97M-V's).", "of_which_eV": {"zero-point": -0.12, "spin–orbit": 0.0}, "dissociation_energy_of_MoF3Cl2⁻_into_these_in_ωB97M-V_eV": 4.7}, {"dissociative attachment": "e⁻ + MoF3Cl2 → MoF2Cl2 + F⁻", "eV": {"ωB97M-V": 0.26, "PBE0-D3(BJ)": 0.37, "r²SCAN-D4": 0.7, "B2GP-PLYP-D3(BJ)": 0.36, "CCSD(T)": 0.36}, "agreement": "They agree on its sign, and span 0.44 eV (169% of ωB97M-V's).", "of_which_eV": {"zero-point": -0.09, "spin–orbit": 0.0}, "dissociation_energy_of_MoF3Cl2⁻_into_these_in_ωB97M-V_eV": 4.05}, {"ion pair": "e⁻ + MoF3Cl2 → MoF2Cl2⁺ + F⁻ + e⁻", "eV": {"ωB97M-V": 9.45, "PBE0-D3(BJ)": 9.43, "r²SCAN-D4": 9.52, "B2GP-PLYP-D3(BJ)": 9.3, "CCSD(T)": 9.42}, "agreement": "They agree on its sign, and span 0.22 eV (2% of ωB97M-V's).", "of_which_eV": {"zero-point": -0.05, "spin–orbit": 0.0}}]}, {"parts": [{"species": "MoF3Cl", "name": "chlorotrifluoromolybdenum", "spins": {"MoF3Cl": "triplet", "MoF3Cl⁺": "doublet", "MoF3Cl⁻": "quartet"}, "in_ωB97M-V_eV": {"adiabatic ionisation energy": 9.41, "adiabatic electron affinity": 2.52}}, {"species": "Cl", "name": "chlorine atom", "spins": {"Cl": "doublet", "Cl⁺": "triplet", "Cl⁻": "singlet"}, "in_ωB97M-V_eV": {"adiabatic ionisation energy": 12.99, "adiabatic electron affinity": 3.59}}], "thresholds": [{"bond dissociation energy at 0 K": "MoF3Cl2 → MoF3Cl + Cl", "eV": {"ωB97M-V": 2.33, "PBE0-D3(BJ)": 2.44, "r²SCAN-D4": 2.78, "B2GP-PLYP-D3(BJ)": 2.5, "CCSD(T)": 2.44}, "agreement": "They agree on its sign, and span 0.45 eV (19% of ωB97M-V's).", "of_which_eV": {"zero-point": -0.07, "spin–orbit": -0.04}}, {"dissociative ionisation": "e⁻ + MoF3Cl2 → MoF3Cl⁺ + Cl + 2 e⁻", "eV": {"ωB97M-V": 11.73, "PBE0-D3(BJ)": 11.74, "r²SCAN-D4": 11.81, "B2GP-PLYP-D3(BJ)": 11.73, "CCSD(T)": 11.76}, "agreement": "They agree on its sign, and span 0.08 eV (1% of ωB97M-V's).", "of_which_eV": {"zero-point": -0.04, "spin–orbit": -0.04}, "dissociation_energy_of_MoF3Cl2⁺_into_these_in_ωB97M-V_eV": 1.98}, {"dissociative ionisation": "e⁻ + MoF3Cl2 → MoF3Cl + Cl⁺ + 2 e⁻", "eV": {"ωB97M-V": 15.31, "PBE0-D3(BJ)": 15.42, "r²SCAN-D4": 15.81, "B2GP-PLYP-D3(BJ)": 15.39, "CCSD(T)": 15.34}, "agreement": "They agree on its sign, and span 0.50 eV (3% of ωB97M-V's).", "of_which_eV": {"zero-point": -0.07, "spin–orbit": -0.01}, "dissociation_energy_of_MoF3Cl2⁺_into_these_in_ωB97M-V_eV": 5.56}, {"dissociative attachment": "e⁻ + MoF3Cl2 → MoF3Cl⁻ + Cl", "eV": {"ωB97M-V": -0.19, "PBE0-D3(BJ)": 0.08, "r²SCAN-D4": 0.53, "B2GP-PLYP-D3(BJ)": 0.08, "CCSD(T)": -0.13}, "agreement": "They disagree on its sign, and span 0.72 eV (379% of ωB97M-V's).", "of_which_eV": {"zero-point": -0.09, "spin–orbit": -0.04}, "dissociation_energy_of_MoF3Cl2⁻_into_these_in_ωB97M-V_eV": 3.6}, {"dissociative attachment": "e⁻ + MoF3Cl2 → MoF3Cl + Cl⁻", "eV": {"ωB97M-V": -1.26, "PBE0-D3(BJ)": -1.08, "r²SCAN-D4": -0.79, "B2GP-PLYP-D3(BJ)": -1.0, "CCSD(T)": -1.08}, "agreement": "They agree on its sign, and span 0.47 eV (37% of ωB97M-V's).", "of_which_eV": {"zero-point": -0.07, "spin–orbit": 0.0}, "dissociation_energy_of_MoF3Cl2⁻_into_these_in_ωB97M-V_eV": 2.53}, {"ion pair": "e⁻ + MoF3Cl2 → MoF3Cl⁺ + Cl⁻ + e⁻", "eV": {"ωB97M-V": 8.15, "PBE0-D3(BJ)": 8.22, "r²SCAN-D4": 8.24, "B2GP-PLYP-D3(BJ)": 8.22, "CCSD(T)": 8.24}, "agreement": "They agree on its sign, and span 0.09 eV (1% of ωB97M-V's).", "of_which_eV": {"zero-point": -0.04, "spin–orbit": 0.0}}]}], "notes": ["In ωB97M-V the lowest dissociative ionisation here is e⁻ + MoF3Cl2 → MoF3Cl⁺ + Cl + 2 e⁻, at 11.73 eV. It's the lowest in the other methods too.", "In ωB97M-V the lowest dissociative attachment here is e⁻ + MoF3Cl2 → MoF3Cl + Cl⁻, at -1.26 eV. It's the lowest in the other methods too."]}, "structures": [{"species": "MoF3Cl2", "spin": "doublet", "⟨S²⟩_in_ωB97M-V": 0.75, "in_ωB97X-D3(BJ)": {"parts": [{"part": "Mo", "count": 1, "Hirshfeld_charge_e": 0.91, "Hirshfeld_spin": 0.76}, {"part": "F", "count": 2, "distances_Å": {"Mo–F": 1.799}, "Hirshfeld_charge_e": -0.17, "Hirshfeld_spin": 0.0}, {"part": "F", "count": 1, "distances_Å": {"Mo–F": 1.871}, "Hirshfeld_charge_e": -0.26, "Hirshfeld_spin": 0.08}, {"part": "Cl", "count": 1, "distances_Å": {"Mo–Cl": 2.207}, "Hirshfeld_charge_e": -0.1, "Hirshfeld_spin": 0.07}, {"part": "Cl", "count": 1, "distances_Å": {"Mo–Cl": 2.278}, "Hirshfeld_charge_e": -0.2, "Hirshfeld_spin": 0.09}], "angles_degrees": {"Cl–Mo–Cl": [93], "Cl–Mo–F": [91, 113, 114, 177], "F–Mo–F": [88, 133]}, "zero_point_energy_eV": 0.27, "harmonic_wavenumbers_cm⁻¹": "98 127 169 174 229 272 278 401 469 656 738 747", "atoms_Å": "Mo 0.000 0.000 0.000; F -1.298 -0.159 -1.235; F -1.028 -1.085 1.126; F 0.228 1.122 1.386; Cl 1.553 -1.563 -0.121; Cl 1.157 1.411 -1.364"}}, {"species": "MoF3Cl2⁺", "spin": "singlet", "spins_relaxed": ["singlet", "triplet"], "starts_relaxed": {"by the learned potential": 25, "by DFT": 8}, "in_ωB97X-D3(BJ)": {"parts": [{"part": "Mo", "count": 1, "Hirshfeld_charge_e": 1.09}, {"part": "F", "count": 2, "distances_Å": {"Mo–F": 1.801}, "Hirshfeld_charge_e": -0.13}, {"part": "F", "count": 1, "distances_Å": {"Mo–F": 1.781}, "Hirshfeld_charge_e": -0.1}, {"part": "Cl", "count": 2, "distances_Å": {"Mo–Cl": 2.142}, "Hirshfeld_charge_e": 0.14}], "angles_degrees": {"Cl–Mo–Cl": [113], "Cl–Mo–F": [93, 124], "F–Mo–F": [85, 170]}, "zero_point_energy_eV": 0.296, "harmonic_wavenumbers_cm⁻¹": "64 119 212 222 223 247 358 493 538 711 789 800", "atoms_Å": "Mo 0.000 0.000 0.000; F -0.921 -0.758 -1.349; F -1.494 -0.234 0.942; F 0.656 0.712 1.518; Cl 1.571 -1.452 -0.119; Cl 0.425 1.766 -1.136"}}, {"species": "MoF3Cl2⁻", "spin": "triplet", "⟨S²⟩_in_ωB97M-V": 2.01, "spins_relaxed": ["singlet", "triplet"], "electronic_energies_of_other_low_spins_over_this_one_eV": {"singlet": {"ωB97M-V": 0.33, "PBE0-D3(BJ)": 0.34, "r²SCAN-D4": 0.38, "B2GP-PLYP-D3(BJ)": 0.37, "note": "This is a mixture of spins (⟨S²⟩ is 0.92 in ωB97M-V), so the pure singlet's gap may differ much. It's probably about twice as large."}}, "starts_relaxed": {"by the learned potential": 42, "by DFT": 16}, "in_ωB97X-D3(BJ)": {"parts": [{"part": "Mo", "count": 1, "Hirshfeld_charge_e": 0.66, "Hirshfeld_spin": 1.64}, {"part": "F", "count": 2, "distances_Å": {"Mo–F": 1.858}, "Hirshfeld_charge_e": -0.28, "Hirshfeld_spin": 0.05}, {"part": "F", "count": 1, "distances_Å": {"Mo–F": 1.956}, "Hirshfeld_charge_e": -0.39, "Hirshfeld_spin": 0.11}, {"part": "Cl", "count": 1, "distances_Å": {"Mo–Cl": 2.283}, "Hirshfeld_charge_e": -0.28, "Hirshfeld_spin": 0.05}, {"part": "Cl", "count": 1, "distances_Å": {"Mo–Cl": 2.405}, "Hirshfeld_charge_e": -0.43, "Hirshfeld_spin": 0.1}], "angles_degrees": {"Cl–Mo–Cl": [92], "Cl–Mo–F": [90, 91, 120, 177], "F–Mo–F": [88, 121]}, "zero_point_energy_eV": 0.235, "harmonic_wavenumbers_cm⁻¹": "108 120 152 168 194 211 214 318 405 553 669 682", "atoms_Å": "Mo 0.000 0.000 0.000; F -1.366 -0.051 -1.258; F -1.137 -1.052 1.195; F 0.045 1.326 1.300; Cl 1.588 -1.640 0.008; Cl 1.310 1.386 -1.464"}}], "notes_on_the_results": {"doubts": ["ωB97M-V is 0.36 eV from CCSD(T) for the vertical ionisation energy, so the main value is unsure.", "CCSD(T) is unsure, since its triples move it by 0.79 eV for e⁻ + MoF3Cl2 → MoF2Cl2⁻ + F (and over 0.6 eV for the vertical ionisation energy and 2 more thresholds)."]}, "run_times": ["ωB97X-D3(BJ) relaxations of a neutral species, with its vibrations, and its single points in four functionals and with spin–orbit coupling, and its ions at that structure, its Hartree–Fock orbitals and its dipole in small fields, in PySCF (6 atoms): 912 s on 8 vCPUs (AMD EPYC).", "CCSD(T) in a quadruple-zeta basis, in PySCF, 6 runs (6 atoms): 334 to 3,049 s each on 32 vCPUs (AMD EPYC, Intel Xeon).", "search over the ions' shapes, conformers and spins, with the learned potential OrbMol-v2, 3 runs (5 to 6 atoms): 29 to 34 s each on 4 vCPUs (Intel Xeon).", "ωB97X-D3(BJ) relaxations of a cation, with its vibrations, and its single points in four functionals and with spin–orbit coupling, in PySCF (6 atoms): 635 s on 8 vCPUs (AMD EPYC).", "ωB97X-D3(BJ) relaxations of an anion, with its vibrations, and its single points in four functionals and with spin–orbit coupling, in PySCF (6 atoms): 1,471 s on 8 vCPUs (AMD EPYC).", "ωB97X-D3(BJ) relaxations of a neutral species, with its vibrations, and its single points in four functionals and with spin–orbit coupling, and its ions at that structure, its Hartree–Fock orbitals and its dipole in small fields, in PySCF, 4 runs (1 to 5 atoms): 14 to 1,082 s each on 4 vCPUs (AMD EPYC).", "CCSD(T) in a quadruple-zeta basis, in PySCF, 12 runs (5 atoms): 849 to 2,063 s each on 16 vCPUs (AMD EPYC).", "ωB97X-D3(BJ) relaxations of a cation, with its vibrations, and its single points in four functionals and with spin–orbit coupling, in PySCF, 4 runs (1 to 5 atoms): 10 to 927 s each on 4 vCPUs (AMD EPYC).", "ωB97X-D3(BJ) relaxations of an anion, with its vibrations, and its single points in four functionals and with spin–orbit coupling, in PySCF, 4 runs (1 to 5 atoms): 13 to 1,984 s each on 4 vCPUs (AMD EPYC, Intel Xeon).", "CCSD(T) in a quadruple-zeta basis, in PySCF, 6 runs (1 atoms): 6 to 10 s each on 4 vCPUs (AMD EPYC)."]}